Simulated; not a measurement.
{"property": "XPS core-level shifts at a defect", "host": "wurtzite ZnO", "formula": "ZnO", "space_group": "P6_3mc", "defect": "Ag on a site of Zn next to an interstitial Li", "symbol": "Ag_Zn–Li_i(0)", "charge": 0, "series": ["Core-level shifts of Li in wurtzite ZnO", "Core-level shifts of Ag in wurtzite ZnO", "Core-level shifts of the host's atoms around a guest on a site of Zn next to an interstitial Li in wurtzite ZnO"], "method": "Every value is calculated by DFT, and not measured, in the plane-wave PAW program VASP 6.6.1. The cell has 140 sites, on a lattice from r²SCAN in our DFT code, with one mean-value k-point, a cutoff of 410 eV, a finer grid for the density than usual and the PAW files Ag, Li_GW, O and Zn. The start is the lowest state of this charge in an earlier search of many sites, shapes and spins, in r²SCAN and HSE06. Its relaxation is in the meta-GGA r²SCAN, as a closed shell. That state's bonds, charges and core levels are used to choose at most three atoms, within 5.5 Å of the defect. On that structure, r²SCAN, the screened hybrid HSE06 and the GGA PBEsol give each one's binding energy as the difference of two total energies (ΔSCF), without and with a whole core hole. Its electron leaves the cell, the valence electrons relax, and the atoms and the other core electrons are held. The hole has no spin, and there is no spin–orbit coupling. Such an energy holds a constant of the PAW file, so only its shift is given, from a reference in the same supercell. Our own code aligns each cell with the perfect one by its far atoms' core levels, and takes out the potential of a charged defect's images, as Kumagai and Oba's point charges (Phys. Rev. B 89, 195205) in the crystal's calculated static permittivity. Bader charges are from critic2, with the smooth valence density summed in the whole density's basins, so they can differ from all-electron ones. The warm-ups start from neutral atoms' density, which in a charged cell draws a harmless warning from VASP's mixer (BRMIX).", "definitions": "A positive shift is to a higher binding energy. It's that between two peaks of one sample, with one Fermi level, in the limit of few defects. A defect that moves the Fermi level also moves all the peaks together, which isn't counted. A charged defect's own potential is counted, with no screening by free carriers or by a nearby defect of the other sign. The initial-state part is from the Kohn–Sham core level in the ground state, and the screening part is the rest, which is negative where the electrons screen the hole better than at the reference. The final state is the one that an SCF with a closed shell reached, and there are no satellites, widths or intensities. Few atoms lie beside a dilute defect, so a shift doesn't show that its peak could be seen. A small v is a vacancy.", "lab_check": "This method missed its lab check, whose mark was a mean miss of 25%. On 36 shifts of a host's atom with one or two known bonds changed, r²SCAN's mean miss was 0.63 eV, or 56% of the measured shifts' mean size (59% in HSE06 and 52% in PBEsol). Of the 34 that were measured at 0.3 eV or more, it gave 33 the right sign and 1 almost no shift, but it gave the smaller shift of Si–H in silicon the wrong sign. All are lines of O, C, Si, Ge or As, so no metal's line was checked, and none was measured at a lone defect in a bulk crystal. They are of the same bond at a surface, at an interface or in a film, where its strain, screening and charge differ. Our shift was too large in 13 of the 14 where our defect was charged (mostly O–H), and too small in 15 of the 22 where it was neutral. On 6 shifts between two forms of a guest, mostly in heavily doped or implanted samples, r²SCAN's mean miss was 2.55 eV (89%), with every sign right. Most of that miss is from two shifts in SiO₂ between forms of opposite charge, which it made about 2.5 times too large.", "known_error": "In our tests in r²SCAN, a cell about twice as large moved 35 shifts at 16 charged defects by a mean 0.02 eV (1.5% of their mean size) and at most 0.08, and 12 shifts at 6 neutral ones by a mean 0.04 eV (6%) and at most 0.15, at a deep defect in silicon. A cutoff of 600 eV with harder PAW files for the light elements moved 20 shifts by a mean 0.01 eV (0.7%). Like atoms' core levels in the perfect cells differ by up to 0.04 eV, and mostly by under 0.01, so a shift of under 0.1 eV means little. Searching 61 defects again, with three times the random moves, found a lower state at 7 of their 183 stable charges (4%).", "lines": [{"line": "Li 1s", "atom": "Li1", "which": "the defect's own Li", "neighbours_in_r²SCAN": "3 O at 1.84 to 1.98 Å, 5 Zn at 2.42 to 2.64 Å and 1 Ag at 2.51 Å", "Bader_charge_in_r²SCAN_e": 0.83, "against": "the line of Li_Zn(-1) in the same crystal", "shift_eV": {"r²SCAN": 1.75, "HSE06": 1.82, "PBEsol": 1.53}, "agreement_between_methods": "The three methods agree on the sign. They span 0.29 eV, or 17% of their mean size.", "parts_in_r²SCAN_eV": {"initial_state": 2.16, "screening": -0.41}, "alignment_and_images_included_in_r²SCAN_eV": 0.51, "reference_sites_in_r²SCAN": [{"neighbours": "4 O at 1.97 to 1.98 Å", "Bader_charge_e": 0.86}]}, {"line": "Ag 3d", "atom": "Ag2", "which": "the defect's own Ag", "neighbours_in_r²SCAN": "4 O at 2.16 to 2.50 Å, 1 Li at 2.51 Å and 1 Zn at 2.79 Å", "Bader_charge_in_r²SCAN_e": 0.51, "against": "the line of Ag_Zn(-1) in the same crystal", "shift_eV": {"r²SCAN": 1.1, "HSE06": 1.13, "PBEsol": 1.05}, "agreement_between_methods": "The three methods agree on the sign. They span 0.08 eV, or 7% of their mean size.", "parts_in_r²SCAN_eV": {"initial_state": 1.28, "screening": -0.18}, "alignment_and_images_included_in_r²SCAN_eV": 0.38, "reference_sites_in_r²SCAN": [{"neighbours": "4 O at 2.28 to 2.30 Å", "Bader_charge_e": 0.54}]}, {"line": "O 1s", "atom": "O6", "which": "the O whose bonds the defect changes most, or one of several such, which is on or near a site of its own, 2.2 Å from the nearest part of the defect", "neighbours_in_r²SCAN": "3 Zn at 1.92 to 1.94 Å and 1 Ag at 2.16 Å", "Bader_charge_in_r²SCAN_e": -1.22, "against": "the line of O in the perfect crystal", "shift_eV": {"r²SCAN": -0.56, "HSE06": -0.57, "PBEsol": -0.49}, "agreement_between_methods": "The three methods agree on the sign. They span 0.08 eV, or 15% of their mean size.", "parts_in_r²SCAN_eV": {"initial_state": -0.41, "screening": -0.15}, "alignment_and_images_included_in_r²SCAN_eV": 0.09, "reference_sites_in_r²SCAN": [{"neighbours": "4 Zn at 1.97 to 1.98 Å", "Bader_charge_e": -1.27}]}], "structure_in_r²SCAN": {"shape": "One Li lies between the sites, with 3 O at 1.84 to 1.98 Å, 5 Zn at 2.42 to 2.64 Å and 1 Ag at 2.51 Å. One Ag lies 0.53 Å from a 4-fold site of Zn, with 4 O at 2.16 to 2.50 Å, 1 Li at 2.51 Å and 1 Zn at 2.79 Å. Those two atoms are 2.51 Å apart.", "largest_force_eV_per_Å": 0.03, "triplet_above_the_closed_shell_at_this_structure_and_k_point_eV": 1.91, "nearest_and_most_shifted_atoms": {"columns": "atom, x, y and z (Å from the defect's middle), Bader charge (e), and initial-state shift (eV; Ag 3d, Li 1s, O 1s and Zn 2p) from its own site in the perfect crystal, or for one of the defect's own atoms from its reference", "rows": ["Li1 0.001 1.048 -0.689 +0.83 +2.16", "Ag2 -0.001 -1.048 0.689 +0.51 +1.28", "O3 -1.703 0.452 -0.356 -1.30 -0.30", "O4 1.705 0.452 -0.357 -1.30 -0.30", "O5 0.002 2.981 -0.271 -1.32 +0.26", "O6 0.003 -2.876 -0.453 -1.22 -0.41", "O7 0.001 -0.596 2.809 -1.23 -0.30", "Zn8 1.766 2.248 0.460 +1.25 +0.27", "Zn9 -1.764 2.247 0.461 +1.25 +0.28", "Zn10 -1.715 0.286 -2.330 +1.25 +0.22", "Zn11 1.718 0.288 -2.332 +1.25 +0.22", "Zn12 0.004 3.149 -2.292 +1.25 +0.30", "O13 0.002 -0.585 -2.838 -1.28 +0.17", "Zn14 0.003 -2.549 3.039 +1.26 +0.02", "O15 -1.609 2.185 -2.882 -1.28 +0.09", "O16 1.616 2.187 -2.885 -1.28 +0.09"]}, "references": {"Ag_Zn(-1)": "One Ag lies on a 4-fold site of Zn, with 4 O at 2.28 to 2.30 Å.", "Li_Zn(-1)": "One Li lies on a 4-fold site of Zn, with 4 O at 1.97 to 1.98 Å."}, "primitive_cell_Å": ["3.2354 0.0000 0.0000", "-1.6177 2.8020 0.0000", "0.0000 0.0000 5.2115"], "supercell_matrix": [[2, 4, -1], [1, -3, -1], [-4, -3, -1]], "nearest_image_Å": 12.4}, "run_times": ["r²SCAN relaxation in VASP, with core levels and a triplet's single point, 3 runs (140 to 141 atoms): 739 to 954 s each on 16 vCPUs (AMD EPYC).", "r²SCAN relaxation of the perfect cell in VASP, with core levels (140 atoms): 606 s on 16 vCPUs (AMD EPYC).", "r²SCAN single point in VASP, and its Bader charges in critic2, 4 runs (140 to 141 atoms): 339 to 525 s each on 16 vCPUs (AMD EPYC).", "r²SCAN single points without a core hole and with each, in VASP, from a semilocal warm-up, 4 runs (140 to 141 atoms): 457 to 1,549 s each on 16 vCPUs (AMD EPYC, Intel Xeon).", "HSE06 single point without a core hole, in VASP, from a semilocal warm-up, 4 runs (140 to 141 atoms): 999 to 1,458 s each on 16 vCPUs (AMD EPYC, Intel Xeon).", "HSE06 single point with a core hole, in VASP, from a semilocal warm-up, 6 runs (140 to 141 atoms): 1,099 to 1,996 s each on 16 vCPUs (AMD EPYC, Intel Xeon).", "PBEsol single points without a core hole and with each, in VASP, from a semilocal warm-up, 4 runs (140 to 141 atoms): 369 to 839 s each on 16 vCPUs (AMD EPYC, Intel Xeon).", "PBEsol single point without a core hole, in VASP, from a semilocal warm-up (140 atoms): 241 s on 16 vCPUs (AMD EPYC)."]}